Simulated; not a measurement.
{"material": "Fe(110) on TaN(10−11) (ε-TaN structure)", "family": "metal films on conducting carbides and nitrides", "design": {"metal": "Fe(110)", "substrate": "epsilon-TaN(10-11)"}, "interface": "Fe(110) on TaN(10−11) (ε-TaN structure)", "metal_structure": "bcc", "model": "A clean film on a clean face, at 0 K. It is strained to a common cell with at least six of its atoms to a layer, and never to a smaller one or a multiple of that, even where the two lattices match, so it usually meets the face at many different sites. The work of adhesion is the work to part them, or twice the metal's surface energy if that is less. The contact angle follows from it by the Young–Dupré equation.", "method": "r²SCAN+rVV10 with PAW at 450 eV, in the DFT code. The learned potential PET-MAD searched for the face's reconstruction and the film's placing, and DFT relaxed the lowest that it found, with the ceramic's lower half held and the film's outer layers rigid. There is no dipole correction. Each material's crystal and surface energy, and an insulator's band edges, were calculated once beforehand, and aren't among this design's timed runs.", "check_against_measurements": {"summary": "The work of adhesion was compared with published wetting, mostly read at second hand (Samsonov 1980, Xiao 1996, Nicholas 1998, Frage 2002, and others). Nearly all is of liquid drops, whose works were divided by 0.78, the median ratio of the liquids' measured tensions to the calculated surface energies. Only six pairs on these crystals were scored, too few for a verdict. Changes between Ag, Cu, Co and Ni on TiN were 0.89 J/m² off, against 1.68 for predicting none. The one change of substrate was 2.7 J/m² off, against a single doubtful angle for Co on ZrN, so the least change is supported only for a change of metal. On TiN and TiC, Ag, Cu, Co and Sn came out 0.5 to 1.2 J/m² too high. Pairs that reacted in the laboratory or were disputed were left out, though some are allowed here, such as Co on TiC. The angle was not scored, and the height is unchecked. Those six are all on the rock salt structure. Two that were found later, Cu on Mo₂C and Ag on Ti₂SnC, were missed by 0.1 and 0.2 J/m². The second was calculated to wet fully, so its value is just twice silver's surface energy. The other structures are unchecked, as are films of Sb, Bi and compounds.", "properties": {"work of adhesion": {"bar": "missed, with an error in a change of 1.30 J/m² where at most 0.45 was allowed, on 4 independent changes where 8 were needed", "least_change_taken_as_resolved": "1.5 J/m²"}}}, "warnings": ["PET-MAD has no spin and distorts iron films, so this placing is little better than random. A defect left in the film can lower the work by about 0.25 J/m².", "The pair was screened for reactions by a potential with no spin, which can miss this metal's."], "work_of_adhesion_J_per_m2": 3.71, "work_to_part_J_per_m2": 3.71, "work_to_part_before_sides_relax_J_per_m2": 4.07, "work_to_part_by_PET_MAD_J_per_m2": 4.98, "given_back_as_sides_relax_J_per_m2": {"film": 0.12, "ceramic": 0.24}, "contact_angle_degrees": 72, "metal_surface_energy_J_per_m2": 2.84, "ceramic_surface_energy_mean_of_both_faces_J_per_m2": 2.94, "first_layer_above_highest_ceramic_atom_angstrom": 1.55, "first_layer_to_nearest_ceramic_atom": {"Fe–N": {"least_angstrom": 1.84, "mean_angstrom": 2.61, "film_atoms": 10, "film_atoms_near_the_least": 3, "near_means_within_angstrom": 0.35}, "Fe–Ta": {"least_angstrom": 2.51, "mean_angstrom": 2.72, "film_atoms": 10, "film_atoms_near_the_least": 8, "near_means_within_angstrom": 0.35}}, "in_the_top_angstrom_of_a_cell_of_the_bare_face": "2 N and 2 Ta", "area_angstrom2": 55.5, "film_principal_strains": [0.0184, -0.0538], "angle_as_laid_between_film_shortest_in_plane_bond_and_face_shortest_repeat_degrees": 41.5, "k_mesh": [4, 3, 1], "crystals": ["TaN is indexed in P-62m, with a = 5.189 Å, c = 2.904 Å, as DFT relaxed it. It started from the Crystallography Open Database's entry 2106407, which PET-MAD relaxed first."], "structure_relaxed_by_PET_MAD": {"cell_angstrom": [[-3.682, -4.669, 0.0], [8.21, -4.669, 0.0], [0.0, 0.0, 27.188]], "elements": ["N", "N", "Ta", "Ta", "Ta", "Ta", "N", "N", "Ta", "Ta", "N", "N", "N", "N", "Ta", "Ta", "Ta", "Ta", "N", "N", "Ta", "Ta", "N", "N", "N", "N", "Ta", "Ta", "Ta", "Ta", "N", "N", "Ta", "Ta", "N", "N", "N", "N", "Ta", "Ta", "Ta", "Ta", "N", "N", "Ta", "Ta", "N", "N", "Fe", "Fe", "Fe", "Fe", "Fe", "Fe", "Fe", "Fe", "Fe", "Fe", "Fe", "Fe", "Fe", "Fe", "Fe", "Fe", "Fe", "Fe", "Fe", "Fe", "Fe", "Fe", "Fe", "Fe", "Fe", "Fe", "Fe", "Fe", "Fe", "Fe", "Fe", "Fe", "Fe", "Fe", "Fe", "Fe", "Fe", "Fe", "Fe", "Fe"], "positions_angstrom": [[4.383, -7.619, 5.5], [2.119, -2.95, 5.5], [0.234, -2.812, 6.058], [2.498, -7.481, 6.058], [5.288, -6.09, 6.386], [-0.659, -6.09, 6.386], [-1.403, -4.224, 6.328], [4.543, -4.224, 6.328], [-3.467, -4.6, 6.712], [2.479, -4.6, 6.712], [-1.099, -1.648, 7.314], [1.165, -6.317, 7.314], [0.815, -3.621, 7.854], [3.079, -8.29, 7.854], [-1.283, -3.505, 8.384], [4.664, -3.505, 8.384], [3.958, -6.717, 8.793], [1.694, -2.048, 8.793], [3.061, -4.896, 8.791], [-2.885, -4.896, 8.791], [6.933, -5.292, 9.193], [0.986, -5.292, 9.193], [5.734, -7.003, 9.752], [3.47, -2.334, 9.752], [-0.605, -4.298, 10.291], [5.35, -4.29, 10.302], [-2.7, -4.188, 10.851], [3.254, -4.189, 10.838], [0.269, -2.745, 11.252], [2.56, -7.42, 11.269], [-0.606, -0.921, 11.267], [1.665, -5.62, 11.228], [5.528, -5.958, 11.67], [-0.447, -5.985, 11.633], [4.336, -7.671, 12.227], [2.035, -3.038, 12.171], [3.942, -4.906, 12.749], [-2.032, -4.996, 12.75], [7.777, -4.888, 13.362], [1.804, -4.934, 13.265], [-1.135, -3.431, 13.718], [4.849, -3.387, 13.841], [6.198, -6.251, 13.709], [0.199, -6.294, 13.656], [4.046, -6.564, 14.086], [1.831, -2.054, 14.091], [0.662, -3.789, 14.509], [3.076, -8.28, 14.656], [4.444, -7.932, 16.129], [2.973, -10.866, 15.593], [5.198, -10.184, 15.909], [8.209, -10.171, 15.489], [3.056, -13.003, 16.243], [5.479, -12.663, 16.249], [7.926, -12.584, 16.106], [10.289, -12.514, 16.231], [6.872, -14.759, 15.939], [0.967, -10.019, 16.235], [3.324, -6.59, 17.759], [3.078, -9.33, 17.679], [5.439, -9.137, 17.973], [7.947, -9.007, 17.988], [1.998, -11.481, 17.792], [4.326, -11.34, 17.741], [6.738, -11.136, 17.554], [9.137, -11.052, 17.582], [6.767, -13.573, 17.923], [9.098, -13.338, 18.018], [4.671, -7.714, 19.669], [4.019, -10.048, 19.669], [6.398, -10.048, 19.669], [8.776, -10.048, 19.669], [3.367, -12.383, 19.669], [5.746, -12.383, 19.669], [8.125, -12.383, 19.669], [10.503, -12.383, 19.669], [7.473, -14.718, 19.669], [1.641, -10.048, 19.669], [3.808, -6.547, 21.688], [3.156, -8.881, 21.688], [5.535, -8.881, 21.688], [7.913, -8.881, 21.688], [2.504, -11.216, 21.688], [4.883, -11.216, 21.688], [7.261, -11.216, 21.688], [9.64, -11.216, 21.688], [6.609, -13.55, 21.688], [8.988, -13.55, 21.688]]}, "structure_relaxed_by_DFT": {"cell_angstrom": [[-3.682, -4.669, 0.0], [8.21, -4.669, 0.0], [0.0, 0.0, 27.188]], "elements": ["N", "N", "Ta", "Ta", "Ta", "Ta", "N", "N", "Ta", "Ta", "N", "N", "N", "N", "Ta", "Ta", "Ta", "Ta", "N", "N", "Ta", "Ta", "N", "N", "N", "N", "Ta", "Ta", "Ta", "Ta", "N", "N", "Ta", "Ta", "N", "N", "N", "N", "Ta", "Ta", "Ta", "Ta", "N", "N", "Ta", "Ta", "N", "N", "Fe", "Fe", "Fe", "Fe", "Fe", "Fe", "Fe", "Fe", "Fe", "Fe", "Fe", "Fe", "Fe", "Fe", "Fe", "Fe", "Fe", "Fe", "Fe", "Fe", "Fe", "Fe", "Fe", "Fe", "Fe", "Fe", "Fe", "Fe", "Fe", "Fe", "Fe", "Fe", "Fe", "Fe", "Fe", "Fe", "Fe", "Fe", "Fe", "Fe"], "positions_angstrom": [[4.383, -7.619, 5.5], [2.119, -2.95, 5.5], [0.234, -2.812, 6.058], [2.498, -7.481, 6.058], [5.288, -6.09, 6.386], [-0.659, -6.09, 6.386], [-1.403, -4.224, 6.328], [4.543, -4.224, 6.328], [-3.467, -4.6, 6.712], [2.479, -4.6, 6.712], [-1.099, -1.648, 7.314], [1.165, -6.317, 7.314], [0.815, -3.621, 7.854], [3.079, -8.29, 7.854], [-1.283, -3.505, 8.384], [4.664, -3.505, 8.384], [3.958, -6.717, 8.793], [1.694, -2.048, 8.793], [3.061, -4.896, 8.791], [-2.885, -4.896, 8.791], [6.933, -5.292, 9.193], [0.986, -5.292, 9.193], [5.734, -7.003, 9.752], [3.47, -2.334, 9.752], [-0.61, -4.304, 10.281], [5.339, -4.304, 10.28], [-2.7, -4.191, 10.84], [3.252, -4.197, 10.831], [0.268, -2.742, 11.231], [2.542, -7.421, 11.243], [-0.618, -0.914, 11.23], [1.651, -5.596, 11.228], [5.508, -5.971, 11.646], [-0.444, -5.972, 11.636], [4.324, -7.693, 12.177], [2.054, -3.035, 12.145], [3.93, -4.953, 12.727], [-2.026, -4.956, 12.735], [7.734, -4.891, 13.291], [1.814, -4.922, 13.285], [-1.135, -3.382, 13.734], [4.804, -3.384, 13.742], [6.173, -6.25, 13.654], [0.206, -6.261, 13.647], [4.056, -6.653, 14.047], [1.81, -2.024, 14.018], [0.71, -3.702, 14.422], [2.983, -8.373, 14.622], [4.222, -8.162, 16.235], [3.505, -10.48, 15.973], [5.857, -10.355, 16.265], [8.298, -10.452, 15.864], [2.838, -12.775, 16.299], [5.185, -12.696, 16.225], [7.657, -12.834, 16.117], [10.056, -12.789, 16.255], [7.019, -15.129, 16.19], [1.14, -10.435, 16.3], [3.312, -6.936, 18.254], [2.68, -9.291, 18.231], [5.048, -9.276, 18.269], [7.446, -9.301, 18.221], [2.013, -11.612, 18.263], [4.382, -11.595, 18.239], [6.776, -11.626, 18.216], [9.13, -11.589, 18.19], [6.124, -13.952, 18.194], [8.491, -13.926, 18.25], [4.18, -8.108, 20.27], [3.528, -10.443, 20.27], [5.907, -10.443, 20.27], [8.286, -10.443, 20.27], [2.876, -12.778, 20.27], [5.255, -12.778, 20.27], [7.634, -12.778, 20.27], [10.012, -12.778, 20.27], [6.982, -15.112, 20.27], [1.15, -10.443, 20.27], [3.317, -6.941, 22.289], [2.665, -9.276, 22.289], [5.044, -9.276, 22.289], [7.422, -9.276, 22.289], [2.013, -11.61, 22.289], [4.392, -11.61, 22.289], [6.77, -11.61, 22.289], [9.149, -11.61, 22.289], [6.118, -13.945, 22.289], [8.497, -13.945, 22.289]]}, "run_times": ["search of a film's placings with PET-MAD (88 atoms): 93 s on 16 vCPUs (AMD EPYC).", "r²SCAN+rVV10 relaxation of a slab, 6 runs (40 to 88 atoms): 33 to 1,859 s each on 16 vCPUs (AMD EPYC, Intel Xeon)."]}